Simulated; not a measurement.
{"film": "amorphous SiBCN with 8% H", "guest": "Ti", "charge": "0", "method": "Plane-wave PAW DFT in our DFT code, at Γ, in fixed periodic cells with one added atom of the guest. Many starts were proposed by a learned potential, and r²SCAN found every structure here, with a cutoff of 330 eV, coarse grids and a held total spin. Energies are single points at those structures, with a free spin and the program's search for lower electronic states, in r²SCAN, r²SCAN+rVV10 and PBEsol at 570 eV, and in HSE06 and DD-PBE0 at 510 eV. (The cutoffs are smooth, and the program's warnings quote their upper ends, 10% higher.) Another method may prefer another site, spin or path than r²SCAN's. DD-PBE0 is PBE0 with 1/ε∞ of exact exchange, here 0.27. A full shell with a wide gap was tested for a magnetic state only in r²SCAN. There is no spin–orbit coupling, and no thermal or zero-point term. A cell's highest filled and lowest empty Kohn–Sham levels are given where they lie at the guest, shifted for its images, which can put them outside the gap.", "cells": "The film is modelled by 5 periodic cells, with no surface, which were chosen from 12 for a low energy and a wide gap. Each was built from chosen groups, with no dangling bond, by Wooten, Winer and Weaire's bond switching on our own rough springs, at a chosen 2.3 g/cm³, so its chemistry is assumed, and a deposited film has more defects. The learned potential PET-MAD-S 1.6 then relaxed each, with or without a brief anneal, and kept whichever of 20 or more local disturbances lowered it, and r²SCAN+rVV10 relaxed it to zero stress. This record uses 3 of them. Once relaxed, the first has a threefold Si, a twofold B and two threefold C, and the second a twofold N.", "check_against_measurements": "This film and charge haven't been checked. In the method's main check, which it missed, singly charged ions' barriers in SiO₂ and As₂Se₃ were about a quarter too low. Six looser comparisons were from 56% too low to 31% too high, and four disputed or doubtful measurements were missed by factors of 2 to 9.", "known_errors": "Cells' barriers scatter by a median 21% of their mean. A missed chain leaves a barrier too high, and a missed site too low. Searched twice as hard from another seed, 11 barriers under 2.8 eV moved by a mean of 7% (37% at worst). Higher ones are usually too high: 11 moved by a mean of 12% (39% at worst), mostly downwards. The RPA, at r²SCAN's structures, differed from 113 full shells' barriers by a mean of 4%, and VASP's r²SCAN from 14 barriers by 1%. In cells four times as large, 9 barriers at charge +1 moved by a mean of 1.4%, and 3 other saddles weren't found again. Real films have rarer and deeper traps, and other defects, than a few small cells do.", "film_alone": {"atoms_in_a_cell": {"Si": 28, "B": 24, "N": 54, "C": 8, "H": 10}, "density_g_per_cm3": 2.4, "r²SCAN_permittivity_at_Γ_as_a_median_of_three_cells": {"static": 6.78, "optical": 3.76}, "gap_at_Γ_eV": {"r²SCAN": 2.57, "r²SCAN+rVV10": 2.55, "PBEsol": 2.1, "HSE06": 3.32, "DD-PBE0": 4.23}, "flaws_summed_over_these_cells": {"Si with 3 bonds": 1, "Si with 5 bonds": 1, "B with 2 bonds": 1, "N with 4 bonds": 4, "C with 3 bonds": 2, "N with 2 bonds": 1, "B with 4 bonds": 2}}, "definitions": "A cell's barrier is the highest top on the lowest chain of hops found that takes the guest from its lowest site to a site at least 10 Å away, and counts from the lowest site. The search, in r²SCAN, pulled the guest from the low sites in many directions, ran elastic bands between some of them, converged the saddles that mattered, and relaxed to both sides of each. The other methods were run only at the first site and r²SCAN's one or two highest tops, so they can miss their own highest. It's that atom's own barrier, with no field and no other defect. The charge is the whole cell's, and the barrier has no correction for its images. The film's strain energy is that of its atoms as they stand, with the guest taken away, over the untouched film. Its lasting change compares the last site with the first, each emptied and relaxed. Two of the film's atoms count as bonded up to 0.33 Å over their covalent radii's sum, unless both are Si, Ge, B or P and they share two or more N, O or C neighbours. A bond is listed as broken or made only if their distance also changes by over 0.5 Å, and a metal's contacts with metals, Si or Ge aren't listed.", "this_charge's_mean_energy_over_the_stablest_at_mid-gap_eV": {"r²SCAN": 0.0, "HSE06": 0.0}, "methods_spread_percent_of_r²SCAN's": 7, "methods_agree_on_the_cells'_order": true, "rates": {"about": "log₁₀ of the rate a second of such a move, from each method's mean barrier, with an assumed prefactor of 10¹³ a second, no field, and the film and the charge unchanged. An error of 0.2 eV is 1.5 powers of ten at 400 °C.", "100 °C": {"r²SCAN": -38.3, "r²SCAN+rVV10": -38.6, "PBEsol": -35.1, "HSE06": -37.0, "DD-PBE0": -37.1, "r²SCAN's_slowest_and_fastest_cells": [-45.5, -24.3]}, "400 °C": {"r²SCAN": -15.5, "r²SCAN+rVV10": -15.6, "PBEsol": -13.7, "HSE06": -14.7, "DD-PBE0": -14.8, "r²SCAN's_slowest_and_fastest_cells": [-19.4, -7.7]}}, "by_cell": {"cell 1": {"search": "5 paths that a learned potential proposed, 579 pulls (227 of them drawing together atoms of the film that had lost a bond) and 17 bands met 254 sites and 64 converged saddles, in 32,626 force calls, of which the last 5,695 gained little or nothing.", "r²SCAN": {"lowest_site": {"film's_bonds_changed": {"broken": {"Si–N": 5, "Si–C": 2, "N–H": 1}, "made": {"Si–N": 3, "Si–C": 2, "Si–Si": 1, "Si–H": 1}}, "neighbours_Å": "N 1.96, N 2.01, N 2.03, N 2.14, N 2.24, C 2.37", "guest's_Bader_charge_e": 2.08, "cell's_moment_μB": 0, "highest_filled_level": {"over_the_film's_valence_edge_eV": -0.04, "share_on_the_guest": 0.05}, "lowest_empty_level": {"over_the_film's_valence_edge_eV": 1.39, "share_on_the_guest": 0.73}, "film's_strain_energy_eV": 4.75}, "highest_top": {"distance_from_the_lowest_site_Å": 2.0, "film's_bonds_changed_since_then": "none", "guest's_Bader_charge_e": 1.78, "cell's_moment_μB": 0.0, "guest's_Hirshfeld_moment_μB": 0.75, "highest_filled_level": {"over_the_film's_valence_edge_eV": 0.75, "share_on_the_guest": 0.65}, "film's_strain_energy_eV": 6.24}, "hops": [{"top_eV": 4.33, "next_site_eV": 1.91, "neighbours_there_Å": "N 1.74, H 1.90, N 1.95, B 2.19, N 2.39", "guest_moves_Å": 2.8, "film's_largest_move_Å": 0.7}, {"top_eV": 3.97, "neighbours_at_the_top_Å": "N 1.94, B 2.02, N 2.19, N 2.24, N 2.29, N 2.54", "next_site_eV": 1.42, "neighbours_there_Å": "N 1.86, N 1.92, N 2.04, N 2.41, B 2.46, N 2.59, N 2.72, Si 2.73", "guest_moves_Å": 2.3, "film's_largest_move_Å": 1.8, "lesser_sites_passed": 3}, {"top_eV": 3.26, "neighbours_at_the_top_Å": "N 2.14, N 2.24, B 2.26, B 2.31, N 2.36, N 2.50", "next_site_eV": 2.67, "neighbours_there_Å": "N 2.05, B 2.18, N 2.19, C 2.20, N 2.25, B 2.40, N 2.44", "guest_moves_Å": 3.1, "film's_largest_move_Å": 1.5, "lesser_sites_passed": 1}, {"top_eV": 3.97, "next_site_eV": 1.47, "guest_moves_Å": 5.3, "film's_largest_move_Å": 0.9, "lesser_sites_passed": 3}, {"top_eV": 3.58, "neighbours_at_the_top_Å": "N 1.96, B 2.09, N 2.31, N 2.33, N 2.56, N 2.57, Si 2.71", "next_site_eV": 1.84, "neighbours_there_Å": "N 2.02, N 2.10, B 2.24, N 2.26, N 2.31, Si 2.50, N 2.89", "guest_moves_Å": 2.5, "film's_largest_move_Å": 1.2, "lesser_sites_passed": 1}, {"top_eV": 3.46, "neighbours_at_the_top_Å": "N 1.84, N 2.07, N 2.29, Si 2.37, Si 2.49, N 2.59, N 2.76", "next_site_eV": 2.19, "neighbours_there_Å": "N 1.94, N 2.08, N 2.18, N 2.33, Si 2.47", "guest_moves_Å": 2.7, "film's_largest_move_Å": 1.1, "lesser_sites_passed": 1}], "film's_bonds_changed_at_the_end": {"broken": {"Si–N": 3, "Si–H": 1}, "made": {"Si–N": 1, "Si–Si": 1, "B–N": 1, "N–H": 1, "C–N": 1}}, "lasting_change_in_the_film_eV": -1.83}}, "cell 2": {"search": "10 paths that a learned potential proposed, 259 pulls (81 of them drawing together atoms of the film that had lost a bond) and 11 bands met 123 sites and 44 converged saddles, in 13,834 force calls, of which the last 4,156 gained little or nothing.", "r²SCAN": {"first_site": {"film's_bonds_changed": {"broken": {"Si–N": 2, "B–C": 1, "B–N": 2, "N–H": 1}, "made": {"Si–N": 1, "B–N": 3, "B–H": 1}}, "neighbours_Å": "N 2.10, N 2.13, H 2.19, N 2.35, N 2.42, Si 2.74", "guest's_Bader_charge_e": 1.58, "cell's_moment_μB": 2.0, "guest's_Hirshfeld_moment_μB": 1.54, "highest_filled_level": {"over_the_film's_valence_edge_eV": 1.19, "share_on_the_guest": 0.78}, "film's_strain_energy_eV": 1.25, "atoms_within_3.6_Å_of_the_guest_xyz": "N -1.47 1.14 -0.96; N -0.21 -1.91 0.90; H -0.22 2.01 0.83; N 1.91 1.34 0.34; N 1.56 -0.93 -1.59; B 0.95 2.21 1.01; Si 2.24 0.71 -1.40; H 1.03 -1.01 -2.45; B 0.67 -2.94 0.43; Si -2.78 1.58 0.06; B -1.83 0.47 2.76; N -2.74 0.97 1.70; N 1.16 -0.14 3.26; N 2.16 -2.69 0.42; Si -1.33 -2.49 2.06"}, "highest_top": {"distance_from_the_lowest_site_Å": 8.9, "film's_bonds_changed_since_then": {"made": {"Si–N": 1}}, "neighbours_Å": "N 2.05, B 2.17, C 2.23, N 2.23, N 2.32, Si 2.51", "guest's_Bader_charge_e": 1.47, "cell's_moment_μB": 2.0, "guest's_Hirshfeld_moment_μB": 1.56, "highest_filled_level": {"over_the_film's_valence_edge_eV": 1.01, "share_on_the_guest": 0.67}, "lowest_empty_level": {"over_the_film's_valence_edge_eV": 2.12, "share_on_the_guest": 0.6}, "film's_strain_energy_eV": 1.62}, "hops": [{"top_eV": 2.02, "neighbours_at_the_top_Å": "H 1.87, N 1.93, N 2.04, Si 2.73", "next_site_eV": 1.13, "neighbours_there_Å": "N 2.31, N 2.35, N 2.38, N 2.45, N 2.49", "guest_moves_Å": 4.3, "film's_largest_move_Å": 1.1, "lesser_sites_passed": 5}, {"top_eV": 2.61, "neighbours_at_the_top_Å": "H 2.02, N 2.15, N 2.25, N 2.29, N 2.45, N 2.58", "next_site_eV": 1.31, "neighbours_there_Å": "N 2.25, N 2.26, N 2.26, N 2.31, N 2.83", "guest_moves_Å": 0.6, "film's_largest_move_Å": 2.4, "lesser_sites_passed": 2}, {"top_eV": 2.41, "top_is": "the highest point of a pull or a band, as no saddle converged", "neighbours_at_the_top_Å": "N 2.35, N 2.35, N 2.35, N 2.44, H 2.48, N 2.66, N 2.79", "next_site_eV": 1.09, "guest_moves_Å": 4.0, "film's_largest_move_Å": 2.0, "lesser_sites_passed": 4}, {"top_eV": 1.93, "neighbours_at_the_top_Å": "N 2.09, N 2.15, C 2.15, C 2.96", "next_site_eV": 0.71, "neighbours_there_Å": "N 2.14, C 2.17, N 2.17, C 2.26, N 2.26, B 2.27, B 2.45, N 2.52", "guest_moves_Å": 2.0, "film's_largest_move_Å": 0.5, "lesser_sites_passed": 1}, {"top_eV": 2.76, "neighbours_at_the_top_Å": "N 2.05, B 2.17, C 2.23, N 2.23, N 2.32, Si 2.51", "next_site_eV": 1.69, "neighbours_there_Å": "N 2.07, C 2.12, N 2.26, B 2.27, N 2.44, N 2.47", "guest_moves_Å": 3.0, "film's_largest_move_Å": 1.0, "lesser_sites_passed": 1}, {"top_eV": 2.26, "neighbours_at_the_top_Å": "N 2.04, N 2.24, N 2.26, N 2.69", "next_site_eV": 2.12, "neighbours_there_Å": "N 2.09, N 2.21, N 2.25, N 2.50", "guest_moves_Å": 2.0, "film's_largest_move_Å": 2.1, "lesser_sites_passed": 1}], "film's_bonds_changed_at_the_end": {"made": {"Si–N": 1}}, "lasting_change_in_the_film_eV": -0.01}}}, "doubts": ["Some of these results are doubtful; see the notes after them."], "notes_on_the_results": {"doubts": ["At the highest top in cell 1, in r²SCAN, r²SCAN+rVV10 and HSE06, a hole lies in the film, or in a new bond between its anions.", "At the highest top in cell 1, in DD-PBE0, much of the spin lies in the film, away from the guest.", "At the highest top in cell 1, the state in r²SCAN, r²SCAN+rVV10, PBEsol, HSE06 and DD-PBE0 has opposite spins on different atoms, but the structure was found without spin.", "At the highest top in cell 1, the program questions the state or energy in PBEsol (changed_orbitals).", "At the lowest site in cell 1, the guest binds to or undoes a flaw of the cell's own (C with 3 bonds, N with 4 bonds, Si with 3 bonds, Si with 5 bonds), which may hold some of the charge, and may be rarer in a real film.", "At the lowest site in cell 2, the guest binds to or undoes a flaw of the cell's own (N with 2 bonds), which may hold some of the charge, and may be rarer in a real film.", "At the lowest site in cell 3, the guest binds to or undoes a flaw of the cell's own (N with 4 bonds), which may hold some of the charge, and may be rarer in a real film."]}, "run_times": ["further relaxations at one charge, in r²SCAN at the searches' cutoff, in our DFT code, 3 runs (125 atoms): 123 to 170 s each on one H100.", "a stretch of the search for hops, in r²SCAN at the searches' cutoff, in our DFT code, 7 runs (125 atoms): 353 to 2,715 s each on one H100.", "searches for saddles and their ends with a learned potential, and not DFT, 6 runs (125 atoms): 663 to 1,046 s each on one shared H100.", "saddles from proposed paths, in r²SCAN at the searches' cutoff, in our DFT code, 3 runs (125 atoms): 241 to 926 s each on one H100.", "bands that could complete a lower chain, in r²SCAN at the searches' cutoff, in our DFT code, 3 runs (125 atoms): 121 to 151 s each on one H100.", "single points in r²SCAN, with the search for lower states, in our DFT code, 12 runs (124 to 125 atoms): 114 to 1,618 s each on 8 vCPUs (AMD EPYC 9755).", "single points in r²SCAN, then r²SCAN+rVV10, then PBEsol, with the search for lower states, in our DFT code, 7 runs (125 atoms): 145 to 316 s each on 8 vCPUs (AMD EPYC 9755).", "single points in HSE06, then DD-PBE0, with the search for lower states, in our DFT code, 7 runs (125 atoms): 31 to 51 s each on one H100.", "relaxations of the film with the guest taken out, in r²SCAN at the searches' cutoff, in our DFT code, 3 runs (124 atoms): 427 to 743 s each on 4 vCPUs (AMD EPYC 9755)."]}